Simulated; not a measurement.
{"formula": "NbPd6Bi", "space_group": "P4/mmm", "property": "optical response and colour of a metal", "method": {"name": "r²SCAN", "program": "dft", "known_error": "In our tests on 21 metals, its reflectance near 633 nm missed the measured one by 4 percentage points in the median, but by 19 to 28 in copper, TiN and AuAl₂, and in an earlier test by 38 in VN."}, "notes": ["The spectrum is that of independent particles, without local fields or spin–orbit coupling. The free electrons' damping isn't calculated, but taken as 0.1 eV. The transitions between bands are smeared by 0.1 eV, and their lifetimes, which would smooth peaks and dips, are left out.", "A reflectance is a flat surface's at normal incidence, and the colour is that of its mirror reflection in daylight. They and ε are means over polarisations. The film is free-standing and has that mean ε, and the sunlight is AM1.5G. The sphere is far smaller than the wavelength, and a value for a range is a mean over photon energy. The dip is the lowest clear local minimum from 390 to 750 nm, and its place is only rough.", "The lowest plasmon is taken as the first energy at which ε₁ rises through zero with an ε₂ under 2, or under 5 if that zero is sharp."], "values": {"unscreened_plasma_energy_of_free_electrons_eV": 3.73, "polarisation_of_plasmon_and_onset": "none, as they are those of the mean ε", "lowest_plasmon_eV": null, "interband_onset_eV": null, "reflectance_percent": {"450 nm": 57, "550 nm": 61, "633 nm": 59, "650 nm": 59}, "permittivity_at_633_nm": {"ε1": 3.0, "ε2": 32}, "dip_in_reflectance": {"wavelength_nm": 480, "reflectance_percent": 57}, "interband_ε2": {"0.5 eV": 45, "0.75 eV": 40, "1 eV": 51, "1.25 eV": 47, "1.5 eV": 32, "2 eV": 32, "3 eV": 21, "5 eV": 7.2}, "colour_CIELAB": {"L*": 82, "a*": -1, "b*": 3, "C*": 3}, "sunlight_absorbed_by_an_opaque_piece_percent": 38, "daylight_through_a_10_nm_film_percent": 15, "width_of_hyperbolic_range_eV": 0.0, "absorption_of_a_small_sphere_in_water_um2_per_um3": {"400 to 700 nm": 11, "700 to 1350 nm": 3.7}, "mean_interband_ε2_from_800_to_2500_nm": 43}, "structure": {"cell": {"a": 4.001, "c": 8.168}, "sites": [["Nb", "1a", 0, 0, 0], ["Pd", "1c", 0.5, 0.5, 0], ["Pd", "1d", 0.5, 0.5, 0.5], ["Pd", "4i", 0, 0.5, 0.2292], ["Bi", "1b", 0, 0, 0.5]], "relaxed_in": "r²SCAN", "starting_structure": "a calculated one from the Alexandria database"}, "ground_state": {"method": "r²SCAN", "program": "dft", "energy_above_hull_meV_per_atom": 36, "magnetic_order": "none"}, "notes_on_the_results": {"notes": ["The mean ε₁ first rises through zero at 0.60 eV, but with an ε₂ of 46 that is too damped to count as a plasmon. The mean ε has no plasmon up to 24 eV.", "Up to 8 eV, the mean ε₂ of the transitions between bands has a local peak of 52 at 1.1 eV. It is already over 1 at 0.3 eV, the lowest energy that is looked at, so no onset is given.", "At 633 nm, depending on the polarisation, it reflects 61% across c and 57% along c, a contrast of 4 points.", "The absorption of a small sphere of it in water has no strong, clear peak between 0.5 and 5 eV, but rises to 74 μm² per μm³ by 5 eV. The sphere's plasmon needs ε₁ near −3.5 and a small ε₂.", "From 2.03 eV to 2.31 eV, ε₁ is negative for one polarisation and positive for another, and that is the widest of several such stretches. But to count as hyperbolic it has to be larger in size than ε₂ in both, and no such range is 0.05 eV wide. Within that stretch it comes nearest at 2.20 eV, where ε is −7.1 + 28i across c and 3.1 + 27i along c."]}, "run_times": {"this_property": ["r²SCAN single point with independent-particle optics (8 atoms, 486 k-points, 145 bands, k·p interpolation between the k-points): 97 s on 4 vCPUs (AMD EPYC)."]}}